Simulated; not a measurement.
{"formula": "BaAu4Al4", "space_group": "I4/m", "property": "relaxed structure and formation energy", "method": {"name": "r²SCAN", "program": "our DFT code", "known_error": "On alloys and other crystals with few anions or none in our tests, it missed measured formation enthalpies by 0.05 eV per atom and volumes by 1.5% on average. Its competing phases and elements may have used any of our builds. Put on one zero, their energies agreed within 0.13 meV per atom in nine of ten, but about one magnetic run in fifty ended in another state."}, "notes": ["A learned potential took the relaxation's first steps, and DFT finished it. No distortion of lower symmetry was looked for, except any that an order of spins or orbitals brings, so the crystal may be unstable against one.", "The values with spin–orbit coupling rest on a further run, with no atom moved. All the others leave it out. In our tests on six compounds, our DFT code and VASP differed by 0.01 eV per atom on average in the coupling's effect on the formation energy.", "The hull is built from a list of measured and predicted phases of these elements, in the same method. Most of those were relaxed by a learned potential and then loosely by DFT, which in a few left the potential's cell as it was.", "In our tests the cohesive energies of 22 transition metals missed by 0.4 eV per atom on average, and a compound carries its elements' errors in proportion.", "The states at the Fermi level are averaged over about 0.1 eV.", "The formation energy is relative to bcc Ba, fcc Au and fcc Al.", "Our list of phases has no other structure of this formula, so none was compared."], "values": {"formation_energy_eV_per_atom": -0.637, "energy_above_hull_meV_per_atom": 0, "cohesive_energy_eV_per_atom": 3.98, "band_gap_eV": 0.0, "states_at_fermi_level_per_eV_per_atom": 0.18, "unenhanced_sommerfeld_coefficient_mJ_per_K2_per_mol_of_atoms": 0.42, "density_g_per_cm3": 9.03, "volume_Å3_per_atom": 21.1, "magnetic_order": "none", "formation_energy_with_spin_orbit_eV_per_atom": -0.665, "band_gap_with_spin_orbit_eV": 0.0, "states_at_fermi_level_with_spin_orbit_per_eV_per_atom": 0.19, "dimensions_of_bonding": 3, "is_polar": false, "nearest_neighbours_Å": {"Au–Al": 2.56, "Ba–Au": 3.43}, "neighbours": {"Ba": "12 Au (4 at 3.43 and 8 at 3.92 Å) and 4 Al at 3.66 Å", "Au": "5 Al at 2.56 to 2.82 Å, 2 Au at 2.95 Å and 3 Ba (1 at 3.43 and 2 at 3.92 Å)", "Al": "5 Au at 2.56 to 2.82 Å, 5 Al (1 at 2.78 and 4 at 3.09 Å) and 1 Ba at 3.66 Å"}, "lowest_mixture_of_other_formulas": [{"formula": "BaAu3Al2", "space_group": "Pnma", "share_of_atoms": 0.667, "formation_energy_eV_per_atom": -0.714, "structure_is_by_analogy": true}, {"formula": "AuAl2", "space_group": "Fm-3m", "share_of_atoms": 0.333, "formation_energy_eV_per_atom": -0.483, "structure_is_from": "the Materials Project"}], "energy_above_that_mixture_meV_per_atom": 0}, "structure": {"cell": {"a": 8.929, "c": 4.764}, "sites": [["Ba", "2a", 0, 0, 0], ["Au", "8h", 0.1951, 0.3304, 0], ["Al", "8h", 0.1139, 0.6064, 0]], "relaxed_in": "r²SCAN", "before_relaxation": {"source": "a calculated one from the Alexandria database", "space_group": "I4/m", "cell": {"a": 8.991, "c": 4.817}, "sites": [["Ba", "2a", 0, 0, 0], ["Au", "8h", 0.1961, 0.3322, 0], ["Al", "8h", 0.1132, 0.6078, 0]]}}, "notes_on_the_results": {"notes": ["The relaxed crystal is itself among the listed phases, one from Alexandria.", "No lower state came from starting with parallel spins.", "Its electrons could fill whole bands, but these overlap the next by at least 1.44 eV."]}, "run_times": {"relaxation_and_ground_state": ["The learned potential PET-MAD, first guess at the structure, which DFT may not use (9 atoms): 9 s on 4 vCPUs (AMD EPYC).", "Our DFT code, r²SCAN single point, 5 runs (9 atoms): from 5 s (45 k-points, spin-polarised) to 15 s (648 k-points) on 4 vCPUs, summing to 49 s.", "Our DFT code, r²SCAN relaxation (9 atoms, 256 k-points, 5 steps): 12 s on 4 vCPUs (Intel Xeon 6975P-C).", "Our DFT code, r²SCAN single point with band energies (9 atoms, 256 k-points, bands at 193 k-points): 42 s on 4 vCPUs (Intel Xeon Platinum 8175M).", "Our DFT code, r²SCAN single point with density of states (9 atoms, 192 k-points, 1,536-point k-mesh for the density of states): 17 s on 4 vCPUs (Intel Xeon 6975P-C).", "Our DFT code, r²SCAN+SOC single point with density of states (9 atoms, 192 k-points, 1,536-point k-mesh for the density of states): 39 s on 16 vCPUs (AMD EPYC).", "Together these used 19 vCPU-minutes."]}}